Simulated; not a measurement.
{"property": "core-level binding energies and their shifts (XPS)", "surface": "β-Si₃N₄(0001) with 6.0 NH₂ and 6.0 NH per nm²", "species": "What this step leaves on the surface.", "step": "Later ligand exchange, on β-Si₃N₄(0001) with 6.0 NH₂ and 6.0 NH per nm²: first SiH(NMe₂)₃ binds at N–H and loses NMe₂ as HNMe₂; and in this step the grafted group loses NMe₂ as HNMe₂ to another N–H", "equation": "N–H* + N–SiH(NMe₂)₂* → (N)₂SiH(NMe₂)* + HNMe₂", "notation": "A star marks what is bound to the surface. The atoms before a grafted atom count the surface's hydrogens that its ligands have taken, and it may be bonded to more. NMe₂ is dimethylamido.", "molecules": ["SiH(NMe₂)₃, tris(dimethylamino)silane (3DMAS)", "HNMe₂, dimethylamine"], "structure_from": "r²SCAN+rVV10 in our DFT code relaxed it, after a search with a learned potential. In that functional the step's energy is +0.93 eV, where a negative one is downhill. That doesn't show that the step occurs, and the product may have lower forms.", "series": ["Core levels after a step on several surfaces: first SiH(NMe₂)₃ binds at X–H and loses NMe₂ as HNMe₂; and in this step the grafted group loses NMe₂ as HNMe₂ to another X–H, changing the surface", "Core levels after a step on β-Si₃N₄(0001) with 6.0 NH₂ and 6.0 NH per nm²: first SiHL₃ binds at N–H and loses L as HL; and in this step the grafted group loses L as HL to another N–H, changing the ligand L", "Core levels after a step on β-Si₃N₄(0001) with 6.0 NH₂ and 6.0 NH per nm²: SiH(NMe₂)₃ loses one NMe₂ after another, the first as it arrives from the gas, changing the number of ligands already lost"], "slab": "The slab was cut from the bulk crystal, with five atomic planes. Its lowest layers are held at the bulk's places, and their cut bonds are capped with H. Its top was annealed with the learned potential PET-MAD-S 1.6, and r²SCAN+rVV10 then chose among several forms. Here its cell has 46 Si, 70 N, 50 H and 2 C in all, on 1.50 nm², which makes 0.67 of the added species per nm². The crystal's own narrow channels run straight through the slab, to its held back.", "definition": "A binding energy is the energy that takes one electron out of that atom's core shell, with the other electrons relaxed and the nuclei held, as in the main line of an X-ray photoelectron spectrum (XPS). It counts from the clean face's vacuum level, with the substrate's own lines held where they are on the clean face, as spectra are aligned in practice. A measured spectrum counts from the sample's Fermi level, and so lies several eV lower, so it's the distances between the lines here, the substrate's included, that compare with one. A shift is this line less the other, so that a positive one is a higher binding energy. Its initial-state part is the change in the depth of the shell's Kohn–Sham level without a hole, and its final-state part is the rest, which is negative where the hole is better screened. Satellites, multiplets and vibrations are left out.", "method": "Plane-wave PAW DFT in VASP 6.6.1, in r²SCAN, HSE06 and PBEsol, all on that one structure, with a cutoff of 450 eV, real-space projectors, Gaussian smearing of 0.05 eV, the Γ point, and the Coulomb kernel cut off across the vacuum. The PAW files are Si_GW, N_GW, H and C. Each energy is the difference of two self-consistent total energies, with and without the hole (ΔSCF). The hole is spherical and has no spin, and the rest of the core is frozen. The runs have no spin. The electron leaves the slab. Our own classical correction turns the thin slab, with a hole in every cell, into a thick solid with one hole. It treats the hole as a charge in a layered dielectric (after Komsa and Pasquarello, Phys. Rev. Lett. 110, 095505, 2013), whose permittivity is the slab's own answer to a field in r²SCAN. With a hole the bands' fillings are held, with few or no empty bands, so VASP's warnings of too few bands and of their order are expected. The energy is minimised until a step gains under 3 meV, or for at most 16 steps (twice, if those still gain over 30), in PBEsol from the ground state's orbitals, and then in each other functional from the last one's. That aims at the state which grows out of the ground state, though where the hole pulls an empty level down, electrons can drift into it. Charges are Bader's, from critic2, and count the hole's own. They're only a rough guide to a shift, since a hole makes its atom's basin swell, and the border between two atoms of one element moves easily. So a species' gain of Bader electrons overstates what the hole draws from the slab, most of all where its atom is bonded to the surface. A bond here is a distance within about 0.4 Å of the sum of two covalent radii. For H that is 0.3 Å, so a line's fragment may be named without an H that bridges to the surface.", "scale": "The calculation gives only differences, so each functional is made to match one measured line of each element, which no shift depends on: Si 2p3/2 at 107.1 eV in SiH4 gas (our estimate from the 107.3 eV that Ozaki et al., 2016 give for Si 2p, which we take for the doublet's centre); N 1s at 405.52 eV in NH3 gas (as given by Jana and Herbert, 2023); C 1s at 290.84 eV in CH4 gas (as given by Wang and Chong, 2025).", "known_errors": "Our lab check was on OH, water and small molecules on oxides, half of them on TiO₂. r²SCAN missed 14 measured shifts between two lines of one element in one sample by 0.30 eV on average, or 11% of their mean size (HSE06 by 0.31 eV and PBEsol by 0.29 eV), and by 1.1 at most, and had the right sign in 14 of the 14 of 0.2 eV or more. It missed 4 distances between lines of unlike elements by 0.34 eV on average, or 0.16% (HSE06 by 0.26 eV and PBEsol by 0.53 eV), and by 0.5 at most. That met our own marks. It had no case like this one, with such a species on this sort of substrate, so these values' errors may be larger. On the molecules by which we chose the PAW files, r²SCAN's shifts differed on average from those of all-electron PySCF, whose whole core relaxes, by 0.18 eV for Si (7%; 6 molecules; 0.11 eV in the final-state part alone), 0.04 eV for N (1%; 8 molecules; 0.02 eV in the final-state part alone) and 0.05 eV for C (1%; 10 molecules; 0.03 eV in the final-state part alone). In tests on a few insulators and semiconductors, a line moved by 0.03 eV on average and 0.16 at most with the holes twice as far apart, at the same coverage (21 holes, in PBEsol); by 0.03 eV on average and 0.10 at most with a thicker slab (9 holes, in PBEsol); by 0.01 eV on average and 0.08 at most with a finer k-mesh (15 holes, in PBEsol); by 0.03 eV on average and 0.13 at most with a cutoff of 600 eV and exact projectors (9 holes, in r²SCAN). Between our thin slabs of one compound, the distance of the substrate's own lines from each other varies by up to about 0.4 eV (0.7 in SrTiO₃). No shift of a surface species from a free molecule was checked against measurements, and such a one also has the error of the face's vacuum level. The lines are for this coverage, and include the field of the species in the other cells. In three PBEsol tests outside metals, a quarter of the coverage moved a line by 0.14 to 0.37 eV, or 14 to 27% of the species' change to the vacuum level. A line also depends on its structure: bonds 0.02 Å shorter moved one molecule's Hf 4f by 0.22 eV.", "substrate": {"about": "Its own lines are of a hole on one atom near the clean slab's middle, which is only 4 Å under its outermost atoms, moved by their initial-state shifts to the mean of that element's atoms there.", "binding_energy_eV": {"Si 2p3/2": {"r²SCAN": 104.67, "HSE06": 104.68, "PBEsol": 104.55}, "N 1s": {"r²SCAN": 400.42, "HSE06": 400.44, "PBEsol": 400.55}}, "standard_deviation_of_those_atoms'_levels_in_r²SCAN_eV": {"Si": 0.05, "N": 0.1}, "electronic_permittivity_in_the_slab's_middle_in_r²SCAN": 4.1, "change_of_the_vacuum_level_from_the_clean_face's_in_r²SCAN_eV": 0.13}, "lines": [{"line": "Si 2p3/2", "atom": "Si1", "which_is": "Si in C2H7NSi, bonded to H and N, and to 2 N of the surface", "atoms_like_it_with_itself": 1, "bond_lengths_ang": {"H": [1.47], "N": [1.73], "surface N": [1.73, 1.78]}, "height_over_the_clean_face's_outermost_heavy_atom_ang": 0.1, "binding_energy_eV": {"r²SCAN": 104.83, "HSE06": 104.86, "PBEsol": 104.73}, "shifts": [{"from": "the substrate's own line", "eV": {"r²SCAN": 0.16, "HSE06": 0.18, "PBEsol": 0.18}, "initial-state_part_in_r²SCAN_eV": -0.03, "final-state_part_in_r²SCAN_eV": 0.19}, {"from": "free SiH(NMe2)3's Si bonded to H and 3 N", "eV": {"r²SCAN": -1.33, "HSE06": -1.34, "PBEsol": -1.36}, "initial-state_part_in_r²SCAN_eV": -0.17, "final-state_part_in_r²SCAN_eV": -1.16}], "in_r²SCAN": {"bader_charge_without_and_with_the_hole_e": [2.97, 2.7], "species'_gain_of_bader_electrons_with_the_hole": 0.61, "correction_for_the_hole's_images_already_included_eV": 2.13}}, {"line": "N 1s", "atom": "N2", "which_is": "N in C2H7NSi, bonded to 2 C and Si", "atoms_like_it_with_itself": 1, "bond_lengths_ang": {"C": [1.45, 1.45], "Si": [1.73]}, "height_over_the_clean_face's_outermost_heavy_atom_ang": 1.6, "binding_energy_eV": {"r²SCAN": 402.4, "HSE06": 402.41, "PBEsol": 402.53}, "shifts": [{"from": "the substrate's own line", "eV": {"r²SCAN": 1.98, "HSE06": 1.97, "PBEsol": 1.98}, "initial-state_part_in_r²SCAN_eV": 1.26, "final-state_part_in_r²SCAN_eV": 0.72}, {"from": "free SiH(NMe2)3's N bonded to 2 C and Si", "eV": {"r²SCAN": -1.34, "HSE06": -1.38, "PBEsol": -1.38}, "initial-state_part_in_r²SCAN_eV": -0.39, "final-state_part_in_r²SCAN_eV": -0.95}], "in_r²SCAN": {"bader_charge_without_and_with_the_hole_e": [-1.56, -1.34], "species'_gain_of_bader_electrons_with_the_hole": 0.18, "correction_for_the_hole's_images_already_included_eV": 2.34}}, {"line": "C 1s", "atom": "C3", "which_is": "C in C2H7NSi, bonded to 3 H and N", "atoms_like_it_with_itself": 2, "bond_lengths_ang": {"H": [1.09, 1.1, 1.1], "N": [1.45]}, "height_over_the_clean_face's_outermost_heavy_atom_ang": 2.6, "binding_energy_eV": {"r²SCAN": 289.94, "HSE06": 289.95, "PBEsol": 289.89}, "shifts": [{"from": "free SiH(NMe2)3's C bonded to 3 H and N", "eV": {"r²SCAN": -1.19, "HSE06": -1.19, "PBEsol": -1.22}, "initial-state_part_in_r²SCAN_eV": -0.33, "final-state_part_in_r²SCAN_eV": -0.86}], "in_r²SCAN": {"bader_charge_without_and_with_the_hole_e": [0.38, -0.74], "species'_gain_of_bader_electrons_with_the_hole": 0.13, "correction_for_the_hole's_images_already_included_eV": 2.45}}, {"line": "N 1s", "atom": "N4", "which_is": "surface N bonded to H and Si, and to Si of the species", "atoms_like_it_with_itself": 1, "bond_lengths_ang": {"H": [1.01], "Si": [1.71], "species Si": [1.73]}, "height_over_the_clean_face's_outermost_heavy_atom_ang": -0.1, "binding_energy_eV": {"r²SCAN": 401.13, "HSE06": 401.13, "PBEsol": 401.2}, "shifts": [{"from": "the substrate's own line", "eV": {"r²SCAN": 0.71, "HSE06": 0.69, "PBEsol": 0.65}, "initial-state_part_in_r²SCAN_eV": 0.18, "final-state_part_in_r²SCAN_eV": 0.53}], "in_r²SCAN": {"bader_charge_without_and_with_the_hole_e": [-1.99, -1.58], "correction_for_the_hole's_images_already_included_eV": 2.07}}, {"line": "N 1s", "atom": "N5", "which_is": "surface N bonded to 2 Si, and to Si of the species", "atoms_like_it_with_itself": 1, "bond_lengths_ang": {"Si": [1.74, 1.75], "species Si": [1.78]}, "height_over_the_clean_face's_outermost_heavy_atom_ang": -1.3, "binding_energy_eV": {"r²SCAN": 400.79, "HSE06": 400.82, "PBEsol": 400.91}, "shifts": [{"from": "the substrate's own line", "eV": {"r²SCAN": 0.37, "HSE06": 0.38, "PBEsol": 0.36}, "initial-state_part_in_r²SCAN_eV": 0.33, "final-state_part_in_r²SCAN_eV": 0.04}], "in_r²SCAN": {"bader_charge_without_and_with_the_hole_e": [-2.31, -1.73], "correction_for_the_hole's_images_already_included_eV": 2.0}}], "agreement_of_the_functionals": {"shifts_whose_sign_they_agree_on": 7, "shifts_whose_sign_they_disagree_on": 0, "their_mean_span": "0.03 eV, or 3% of the shifts' mean size"}, "clean_face's_top_atoms'_binding_energies_in_r²SCAN_eV": ["N bonded to 2 H and Si, 0.0 Å deep: 402.16", "Si bonded to 4 N, 1.4 Å deep: 104.83", "N bonded to H and 2 Si, 1.5 Å deep: 400.95", "N bonded to 3 Si, 1.2 Å deep: 400.59", "Si bonded to 4 N, 2.9 Å deep: 104.71", "N bonded to 3 Si, 2.9 Å deep: 400.64"], "structure": {"about": "In Å, with z along the outward normal. The atoms with lines are numbered, and the rest of the species and the slab's nearest atoms follow.", "cell_ang": [[13.158, 0.0, 0.0], [-6.579, 11.395, 0.0], [0.0, 0.0, 22.0]], "atoms": ["Si1 0.00 0.00 0.00", "N2 0.35 0.58 1.59", "C3 1.25 -0.10 2.50", "N4 -1.72 -0.01 -0.13", "N5 0.57 0.95 -1.39", "H 0.52 -1.38 -0.02", "C -0.52 1.50 2.29", "H -1.29 1.88 1.61", "H 0.03 2.36 2.71", "H -1.04 1.01 3.12", "H 2.07 0.54 2.85", "H 1.68 -0.98 2.02", "H 0.70 -0.45 3.39", "H -2.16 -0.89 0.11", "Si -2.37 0.79 -1.50", "Si -0.01 2.59 -1.45", "Si 1.12 0.16 -2.86", "H 2.12 -2.17 -0.83", "H 0.05 3.25 0.79", "H -1.02 -2.55 -0.87", "H 3.48 -0.32 0.80", "H 2.45 0.85 0.25", "N 2.94 -0.01 0.01", "H -3.28 3.35 0.78", "N -1.72 2.39 -1.36", "H 1.40 -3.95 0.12", "N 0.42 -4.13 -0.04", "N 0.45 -1.43 -2.83", "N -1.97 -0.05 -2.96", "N 0.52 3.34 -2.92", "N 2.50 -2.79 -1.54", "N 2.86 0.02 -2.89", "N -4.07 0.96 -1.52", "N -1.76 -2.52 -1.56", "N 0.43 3.55 -0.09", "N 0.69 0.97 -4.35", "H -0.04 -4.43 0.81"]}, "run_times": ["the ground state of a slab in VASP, in PBEsol and then r²SCAN and then HSE06, with its answer to a field (168 atoms): 1,621 s on 16 vCPUs (AMD EPYC).", "a core hole of a slab in VASP, in PBEsol and then r²SCAN and then HSE06, 5 runs (168 atoms): 806 to 1,598 s each on 16 vCPUs (AMD EPYC, Intel Xeon)."]}